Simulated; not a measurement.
{"step": "NiCp(NO)* → Ni(cyclo[CCHCHCHCH])(NO)* + H*", "abbreviations": {"Cp": "cyclopentadienyl, C5H5"}, "face": "NiSi(111)", "about": "Part of a network of reactions for the thermal atomic layer deposition of NiSi on itself. The slab was cut from the crystal at rev-vdW-DF2's lattice (a = 5.156, b = 3.364, c = 5.600 Å), and is 8.2 Å thick, with its lowest 57% of atoms held and Ni and Si outermost. In rev-vdW-DF2 it had the lowest surface energy, by only 1 to 3%, of 39 endings of 9 low-index faces that aren't polar, each in its smallest cell, at chemical potentials midway between those of the film's equilibria with its two neighbouring solids. In rev-vdW-DF2's tests of this slab with Cl, CO and an adatom, a finer k-mesh than the energies' moved an energy of adsorption by up to 0.01 eV (0.8%), a wider cell (where the site was the same) by 0.009 eV (0.7%), and more held layers by 0.03 eV (2.3%), where the percentages are of those energies' mean size.", "method": "Plane-wave PAW DFT in our DFT code. rev-vdW-DF2 made the structures and vibrations, from starts that learned potentials proposed, and r²SCAN+rVV10, optB88-vdW and RPBE are single points on those structures. optB88-vdW is close kin to rev-vdW-DF2, so their agreement shows little, and RPBE has no dispersion, so it binds large fragments too weakly. A star marks what is adsorbed. Each fragment is alone in its cell on a clean face, where a film that grows is crowded and rough. Energies are electronic, with no zero-point energy unless they say so. The slab is Ni42Si48, with its lowest 51 atoms held, in a cell of 1.16 nm² by 25 Å, with a dipole correction. Its k-mesh is 2×2 shifted for structures and 3×3 shifted for energies, which are extrapolated from a Gaussian smearing of 0.2 eV. Each energy had a search for lower electronic states. rev-vdW-DF2's also tested for a magnet, and the other methods have spin only where it found one. Wavenumbers are with the slab held still, so by the reduced mass the stretch of a bond to one of its atoms is too low, by up to about half where that atom is much the lighter. Reactants and products are each at their lowest found, and apart, from runs that aren't among those timed here. For a metal complex that any cycle doses, a whole silane, H2, O2, O3 and N2O, that is only among the forms in which it lands from the gas. Free molecules and solids were relaxed in rev-vdW-DF2 too, in cells and meshes of their own, and each method has one cutoff for them and the slab. Atoms count as bonded within 1.22 times the sum of their covalent radii plus 0.1 Å, and hollows of different stacking aren't told apart.", "search": "The learned potential PET-MAD began 18 scans and 40 guesses with the bonds half made, and refined the lowest, which it also tried at 24 other places. Another learned potential climbed from 32 copies of the lowest tops. DFT tried 3 of the lowest paths, and a lower one may exist. Moves between sites and conformers are taken to be faster than the step. One calculator jumped between all these structures, which is the likely cause of any warning on its trajectory's energy.", "known_errors": ["Against 15 barriers of small molecules on Ru, Rh, Ir and NiAl, derived from measurements (three are those of functionals that match molecular beams, one of them RPBE), the mean absolute error was 0.41 eV (46% of the mean size) in rev-vdW-DF2, 0.50 (55%) in r²SCAN+rVV10, 0.35 (39%) in optB88-vdW and 0.16 (18%) in RPBE. On average rev-vdW-DF2 put the 7 from the gas 0.56 eV (77%) too low, the 5 splittings on the surface 0.29 eV (31%) too low and the 3 recombinations 0.28 eV (22%) too high. In rev-vdW-DF2, 29 differences between them of over 0.2 eV (0.87 on average) were 58% off, and 86% had the right sign. So rev-vdW-DF2 missed our pass mark (0.2 eV and 25%, with differences under 50% off and 85% right in sign). RPBE met it. Trends between faces are barely tested. No measured case had a halogen, a precursor or a large ligand, or was on Mo or a silicide.", "In all 26 whole reactions that were checked against tabulated enthalpies (of metal halides, carbonyls and RuO₄), all four methods put the way from the gaseous precursor to the film too far uphill, by a mean 1.6 to 1.9 eV a molecule (47% to 57% of the mean size). Their spread doesn't show this error, and how it's shared among the steps is unknown.", "A random 162 steps were searched again on PET-MAD alone, about three times as hard and from another seed. In rev-vdW-DF2 its top was over 0.1 eV lower (about 14% of a typical barrier) in 24, and that much higher in 11. Only 10 of the lower ones were converged saddles that lead to the products, and those were at most 0.5 eV lower.", "As a test of the program alone, VASP made r²SCAN+rVV10 single points on the same structures for 1099 steps of smaller fragments without spin. Its barriers differed from our DFT code's by a mean 0.004 eV (0.6% of their mean size), and by at most 0.03."], "outcome": "The top is a saddle that was converged on DFT's forces, with a negative curvature along its mode. DFT relaxations from its two sides gave the structures before and after it. Those could stop at 0.05 eV/Å, so either may be a shelf and no true minimum.", "top_above_the_reactants_eV": {"rev-vdW-DF2": 1.66, "r²SCAN+rVV10": 1.68, "optB88-vdW": 1.76, "RPBE": 1.93, "range": "0.27 eV, 15% of their mean size (0.10 eV without RPBE)"}, "top_above_the_free_molecule_eV": {"rev-vdW-DF2": -1.11, "r²SCAN+rVV10": -1.58, "optB88-vdW": -1.1, "RPBE": 0.6, "range": "2.18 eV, 199% of their mean size (0.48 eV without RPBE)", "signs": "differ, but only by RPBE's"}, "reaction_energy_eV": {"rev-vdW-DF2": -0.09, "r²SCAN+rVV10": -0.23, "optB88-vdW": -0.08, "RPBE": 0.14, "range": "0.37 eV, 274% of their mean size (0.15 eV without RPBE)", "signs": "differ, but only by RPBE's"}, "rates": {"about": "By transition-state theory, at kT/h over the highest in free energy of the top and the two sides, with no tunnelling, diffusion or count of equivalent paths. Where two fragments meet, a constant is per site, and is to be multiplied by both coverages. The adsorbate's atoms vibrate harmonically on a rigid slab, with imaginary modes and those under 50 cm⁻¹ raised to that, which understates the entropy of what is loosely bound.", "°C": [200, 300, 400], "forward": {"rev-vdW-DF2_zero_point_change_to_the_top_eV": -0.21, "rev-vdW-DF2_prefactor_over_the_top_at_300_°C_per_s": "3.9e+12", "log10_rate_constant_per_s": {"rev-vdW-DF2": [-2.9, -0.2, 1.8], "r²SCAN+rVV10": [-3.2, -0.4, 1.6], "optB88-vdW": [-4.0, -1.1, 1.0], "RPBE": [-5.8, -2.5, -0.2], "range": [2.9, 2.3, 2.0], "range_without_RPBE": [1.1, 0.9, 0.8]}}, "backward": {"rev-vdW-DF2_zero_point_change_to_the_top_eV": -0.08, "rev-vdW-DF2_prefactor_over_the_top_at_300_°C_per_s": "2.1e+13", "log10_rate_constant_per_s": {"rev-vdW-DF2": [-4.6, -1.4, 0.8], "r²SCAN+rVV10": [-6.3, -2.9, -0.4], "optB88-vdW": [-5.6, -2.3, 0.1], "RPBE": [-4.9, -1.7, 0.5], "range": [1.7, 1.5, 1.2], "range_without_RPBE": [1.7, 1.5, 1.2]}}, "from_the_gas": {"about": "Of an ideal gas that is trapped at every collision, and then either leaves or takes this step, on 15 sites a nm².", "collisions_per_site_and_s_at_10_Pa": [6500.0, 5900.0, 5500.0], "log10_chance_per_collision": {"rev-vdW-DF2": [0.0, 0.0, 0.0], "r²SCAN+rVV10": [0.0, 0.0, 0.0], "optB88-vdW": [0.0, 0.0, 0.0], "RPBE": [-9.7, -8.8, -8.1], "range": [9.7, 8.8, 8.1], "range_without_RPBE": [0.0, 0.0, 0.0]}}}, "in_rev-vdW-DF2": {"apart": {"NiCp(NO)*": "Ni to 1 Ni and 2 Si; N to 2 Si; O to 1 Si", "Ni(cyclo[CCHCHCHCH])(NO)*": "Ni to 2 Si; C to 1 Si; N to 2 Si; O to 1 Si", "H*": "H to 1 Si"}, "along_the_path": {"before": {"eV_against_the_top_on_the_structures_mesh": -1.66, "parting_C10–H11_Å": 1.09, "bonded": "Ni to 1 Ni and 2 Si; N to 2 Si; O to 1 Si"}, "top": {"eV_against_the_top_on_the_structures_mesh": 0.0, "parting_C10–H11_Å": 1.59, "bonded": "Ni to 3 Si; C to 1 Si; H to 1 Ni and 1 Si; N to 2 Si; O to 1 Si"}, "after": {"eV_against_the_top_on_the_structures_mesh": -0.76, "parting_C10–H11_Å": 3.17, "bonded": "Ni to 3 Si; C to 1 Si; H to 1 Ni and 1 Si; N to 2 Si; O to 1 Si"}}, "at_the_top": {"bonds_to_the_slab_Å": {"Ni1–Si(s)": [2.35, 2.56, 2.73], "C10–Si(s)": [1.93], "H11–Ni(s)": [1.73], "H11–Si(s)": [1.9], "N12–Si(s)": [1.78, 1.85], "O13–Si(s)": [1.74]}, "own_bonds_Å": {"Ni1–C2": 2.21, "Ni1–C4": 2.27, "C2–C4": 1.41, "Ni1–C6": 2.2, "C4–C6": 1.44, "Ni1–C8": 2.07, "C6–C8": 1.41, "Ni1–C10": 2.04, "C2–C10": 1.46, "C8–C10": 1.46, "Ni1–N12": 1.95, "N12–O13": 1.46}, "bader_charge_e": -2.67, "bader_charges_e": {"Ni1": 0.37, "C2": -0.1, "C4": -0.08, "C6": -0.08, "C8": -0.1, "C10": -0.72, "N12": -1.29, "O13": -0.95}, "work_function_eV": {"clean": 4.92, "with_it": 4.35}, "d_band_centre_of_the_bonded_atoms_when_clean_eV": -1.9, "largest_move_of_a_slab_atom_Å": 0.64, "wavenumbers_cm-1": "1192i 41 82 107 135 154 206 218 220 256 390 408 481 532 547 622 659 713 755 765 772 809 819 849 875 941 1021 1032 1044 1112 1146 1261 1316 1374 1407 3118 3125 3137 3148", "structure_Å": "Ni1 0.00 0.00 1.56; C2 1.89 0.23 2.69; H3 2.78 -0.38 2.55; C4 0.88 0.03 3.66; H5 0.87 -0.77 4.40; C6 -0.12 1.04 3.50; H7 -1.01 1.16 4.11; C8 0.25 1.87 2.41; H9 -0.31 2.73 2.03; C10 1.50 1.36 1.85; H11 2.61 2.23 1.13; N12 -1.12 -1.30 0.65; O13 -2.12 -2.27 1.12; Si(s) -1.56 0.30 -0.18; Si(s) 0.19 -1.91 -0.38; Si(s) 1.62 1.12 -0.06; Ni(s) 3.24 2.70 -0.42; Si(s) -2.63 -3.22 -0.24"}}, "run_times": ["a search for a fragment's poses with the learned potential PET-MAD (103 atoms): 1,452 s on 16 vCPUs (AMD EPYC).", "a search for a step's saddles with the learned potential PET-MAD (103 atoms): 1,978 s on 16 vCPUs (AMD EPYC).", "rev-vdW-DF2 search for a saddle and its ends in our DFT code, with the learned potential PET-MAD choosing the steps, 2 runs (103 atoms): 904 to 1,169 s each on 16 vCPUs (AMD EPYC).", "rev-vdW-DF2 relaxation of a slab in our DFT code (90 atoms): 40 s on 16 vCPUs (AMD EPYC).", "rev-vdW-DF2 single point on a slab in our DFT code, with a search for lower electronic states, 3 runs (90 to 103 atoms): 27 to 402 s each on 16 vCPUs (AMD EPYC).", "r²SCAN+rVV10 single point on a slab in our DFT code, with a search for lower electronic states, 2 runs (90 to 103 atoms): 126 to 199 s each on 16 vCPUs (AMD EPYC).", "optB88-vdW single point on a slab in our DFT code, with a search for lower electronic states, 2 runs (90 to 103 atoms): 44 to 86 s each on 16 vCPUs (AMD EPYC).", "RPBE single point on a slab in our DFT code, with a search for lower electronic states, 2 runs (90 to 103 atoms): 29 to 51 s each on 16 vCPUs (AMD EPYC).", "searches for saddles and their ends with a learned potential, and not DFT (103 atoms): 14 s on one shared H100.", "rev-vdW-DF2 force constants of an adsorbate by finite differences in our DFT code, 3 runs (103 atoms): 485 to 800 s each on 16 vCPUs (AMD EPYC)."]}